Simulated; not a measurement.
{"title": "Dissociative adsorption, on bare Cu(111): H₂ dissociates at a bond to H", "sort": "dissociative adsorption", "process": "Steps of this sort occur in chemical vapour and atomic layer deposition. These molecules and this surface are one of many combinations that were calculated for comparison, and need not be a working process.", "equation": "H₂ → H* + H*", "notation": "A star marks what is bound to the surface.", "surface": "bare Cu(111)", "molecules": ["H₂, hydrogen"], "series": [{"series": "on several surfaces: H₂ dissociates at a bond to H", "what_changes": "the surface", "here": "bare Cu(111)"}, {"series": "on bare Cu(111): HY dissociates at a bond to H", "what_changes": "the molecule HY", "here": "H₂"}], "method": {"slab": "The slab was cut from the bulk crystal, with 4 atomic layers. The lowest 2 are held at the bulk's places. The cell has r²SCAN+rVV10's own lattice constants. For this record DFT relaxed all but the 32 held atoms of the slab's 64 (Cu₆₄), in a periodic cell of 10.07 by 10.07 Å at 120° (0.88 nm²) that is 22.5 Å high.", "dft": "Plane-wave PAW DFT in our DFT code, with a cutoff of 510 eV (around which the plane waves fade out), a 4×4 mesh of k-points shifted from Γ by 0.5 and 0.5 of a step, Gaussian smearing of 0.2 eV and a dipole correction. Each gas is one molecule in a box, at the same cutoff. Structures were converged on r²SCAN+rVV10's own forces, to 0.03 eV/Å unless a doubt says otherwise, by our optimiser, in which a learned potential only chooses the next point. Each energy is then a single point with a search for lower electronic states, magnetic ones included. The values in rev-vdW-DF2 and RPBE are such single points on r²SCAN+rVV10's structures, and not those methods' own minima or saddles. RPBE has no dispersion term, so can put a state that dispersion binds, as it does a large adsorbed molecule, far too high.", "search": "Paths were searched with the potential PET-MAD (PET-MAD-S 1.6, learned from r²SCAN without spin), with D3(BJ) added. From 2 choices of reacting atoms it relaxed 199 poses with the bonds half made, tried to climb from 13 of them to saddles, and drove the bonds from 20 other starts, and found 30 paths, repeats included. The choices were of these sorts: over one Cu atom; with the molecule's H brought to a Cu atom bonded to nine Cu, and its H to a Cu atom bonded to nine Cu. A second learned potential made 133 further searches for saddles and relaxed 200 poses of the adsorbed gas. The path that is given began as the second potential's proposal. 6 of the lowest paths were then tried in DFT. The record gives one that runs downhill from the gas if there is one, and otherwise the lowest, preferring those without side reactions. Each saddle has a negative curvature in DFT, and was followed down on both sides. A lower path, or another reaction altogether, may exist. Any barrier between the gas and the path's start wasn't searched for in DFT.", "zero_point_terms": "They are harmonic, from the vibrations of 3 atoms at and around the reacting bonds, with all the others held. Each is for r²SCAN+rVV10's own states, and needn't suit a method whose value is between others.", "warnings": "The optimiser's points go through the program's interface for dynamics, which can warn of a trajectory's energy whenever the search jumps to an unrelated structure. A real change of electronic state at a given structure shows against its single point, and is then listed as a doubt."}, "known_errors": ["This sort of step missed our check against measurements. Against 10 barriers from the gas to the dissociation of H₂, CH₄ and NH₃ on elemental metals, derived from experiments, r²SCAN+rVV10 was off by 0.34 eV on average (55% of their mean size), and too low in 9. Of 24 differences over 0.3 eV between those cases, r²SCAN+rVV10 had the right sign in 24, and was off by 0.26 eV (35%) on average. Most of the references are for a rigid face, where ours relaxes. That of H₂ on Ru is on the way in from the gas, where ours is a later saddle. No precursor was checked.", "In 97 random steps of this kind, searched with one potential, a second search with twice the tries found a path more than 0.1 eV lower, or one with no barrier, in 16, where barriers averaged 0.9 eV. Three slower ones hadn't ended, and neither search can find a mechanism that wasn't among its routes.", "On our structures, mostly of non-metals, VASP's single points repeated 133 of r²SCAN+rVV10's barriers to 0.008 eV on average (1% of their mean size), and 159 reaction energies to 0.012 eV (1%). A finer k-mesh moved such values by under 0.01 eV on average (under 1%), and by 0.17 eV at most.", "Energies are electronic ones, extrapolated to no smearing, with no zero-point, thermal or entropy terms and no spin–orbit coupling. They hold for this slab and coverage, and the slab's size wasn't varied for this case."], "reacting_bonds": {"site_and_mechanism": "over one Cu atom", "bonds_to_break": ["H66–H65"], "pairs_that_the_search_drew_together": ["H66–Cu60", "H65–Cu60"]}, "outcome": "One saddle was found on the path.", "values": [{"quantity": "barrier", "definition": "The energy of the saddle less that of the path's start.", "eV": {"r²SCAN+rVV10": 0.37, "rev-vdW-DF2": 0.56, "RPBE": 0.76}, "agreement": "The slab's 2 methods with dispersion span 0.19 eV, or 51% of r²SCAN+rVV10's value.", "zero_point_term_to_add_eV": {"r²SCAN+rVV10": -0.02}}, {"quantity": "saddle's energy from the gas", "definition": "The energy of the saddle less that of the reactants apart. It's negative where the saddle lies below the gas's level.", "eV": {"r²SCAN+rVV10": 0.33, "rev-vdW-DF2": 0.53, "RPBE": 0.79}, "agreement": "The slab's 2 methods with dispersion agree on the sign, and span 0.20 eV, or 61% of r²SCAN+rVV10's value. RPBE, without dispersion, has the same sign as r²SCAN+rVV10.", "zero_point_term_to_add_eV": {"r²SCAN+rVV10": 0.0}}, {"quantity": "reverse barrier", "definition": "The energy of the saddle less that of the path's end.", "eV": {"r²SCAN+rVV10": 0.68, "rev-vdW-DF2": 0.58, "RPBE": 0.59}, "agreement": "The slab's 2 methods with dispersion span 0.10 eV, or 15% of r²SCAN+rVV10's value.", "zero_point_term_to_add_eV": {"r²SCAN+rVV10": -0.05}}, {"quantity": "largest rise", "definition": "Each method's own largest rise from one state to a later one, between the reactants and the products, among the states that it calculated. In r²SCAN+rVV10 it's from the path's start to the saddle.", "eV": {"r²SCAN+rVV10": 0.37, "rev-vdW-DF2": 0.56, "RPBE": 0.79}, "agreement": "The slab's 2 methods with dispersion span 0.19 eV, or 51% of r²SCAN+rVV10's value.", "zero_point_term_to_add_eV": {"r²SCAN+rVV10": -0.02}}, {"quantity": "adsorption energy", "definition": "The energy of the path's start less that of the reactants apart. It's negative where the gas binds, before it reacts. Only places near the reacting sites were searched.", "eV": {"r²SCAN+rVV10": -0.04, "rev-vdW-DF2": -0.03, "RPBE": 0.03}, "agreement": "The slab's 2 methods with dispersion agree on the sign, and span 0.01 eV.", "zero_point_term_to_add_eV": {"r²SCAN+rVV10": 0.02}}, {"quantity": "reaction energy", "definition": "The energy of the path's end less that of the reactants apart. It's negative where the step releases energy. The product is the minimum in which this path ends, and may not be the lowest.", "eV": {"r²SCAN+rVV10": -0.35, "rev-vdW-DF2": -0.05, "RPBE": 0.2}, "agreement": "The slab's 2 methods with dispersion agree on the sign, and span 0.30 eV, or 86% of r²SCAN+rVV10's value. RPBE, without dispersion, has the opposite sign to r²SCAN+rVV10.", "zero_point_term_to_add_eV": {"r²SCAN+rVV10": 0.05}}, {"quantity": "reaction energy to the lowest product found", "definition": "The same equation's energy, to the lowest product of a separate search over sites and conformers, which a learned potential proposed and DFT relaxed. No path to that product was calculated. This case's series take this value. Its route or site, before it relaxed: with the molecule's H brought to a Cu atom bonded to nine Cu, and its H to a Cu atom bonded to nine Cu. In it H65 is bonded to Cu58, Cu63 and Cu59; H66 is bonded to Cu60, Cu55 and Cu59.", "eV": {"r²SCAN+rVV10": -0.73, "rev-vdW-DF2": -0.42, "RPBE": -0.17}, "agreement": "The slab's 2 methods with dispersion agree on the sign, and span 0.31 eV, or 42% of r²SCAN+rVV10's value. RPBE, without dispersion, has the same sign as r²SCAN+rVV10."}], "rate_constants": {"about": "log₁₀ of rates in s⁻¹ over one saddle at one site, by harmonic transition-state theory. Each takes its method's energies, and r²SCAN+rVV10's quantum vibrations of the atoms that the zero-point terms cover, with those under 50 cm⁻¹ raised to that. The spread is that of the methods with dispersion. It isn't the whole error, since tunnelling, other paths, anharmonic motion and the other atoms' entropy are left out. None is given where a barrier is too low for the theory, or from a molecule that the method binds by under 3kT. They haven't been checked against measurements, and aren't rates of growth or etching.", "tables": [{"of": "From the gas over the saddle. It's for a free site and an ideal gas at 1 Torr, and holds while adsorbed molecules mostly desorb again. None is given where they would mostly fill the site.", "rates": [{"celsius": 100, "log10_per_second": {"r²SCAN+rVV10": 0.4, "rev-vdW-DF2": -2.3, "RPBE": -5.8}, "spread_in_decades": 2.7}, {"celsius": 200, "log10_per_second": {"r²SCAN+rVV10": 1.2, "rev-vdW-DF2": -0.9, "RPBE": -3.7}, "spread_in_decades": 2.1}, {"celsius": 300, "log10_per_second": {"r²SCAN+rVV10": 1.8, "rev-vdW-DF2": 0.0, "RPBE": -2.3}, "spread_in_decades": 1.8}, {"celsius": 400, "log10_per_second": {"r²SCAN+rVV10": 2.2, "rev-vdW-DF2": 0.7, "RPBE": -1.3}, "spread_in_decades": 1.5}]}, {"of": "Backwards from the path's end over the saddle.", "rates": [{"celsius": 100, "log10_per_second": {"r²SCAN+rVV10": 4.5, "rev-vdW-DF2": 5.9, "RPBE": 5.8}, "spread_in_decades": 1.4}, {"celsius": 200, "log10_per_second": {"r²SCAN+rVV10": 6.5, "rev-vdW-DF2": 7.5, "RPBE": 7.4}, "spread_in_decades": 1.0}, {"celsius": 300, "log10_per_second": {"r²SCAN+rVV10": 7.7, "rev-vdW-DF2": 8.6, "RPBE": 8.5}, "spread_in_decades": 0.9}, {"celsius": 400, "log10_per_second": {"r²SCAN+rVV10": 8.6, "rev-vdW-DF2": 9.3, "RPBE": 9.3}, "spread_in_decades": 0.7}]}]}, "notes": ["Where two minima follow each other on the path, the saddle between them wasn't located. They can differ in conformation or in bonding."], "states": {"about": "All of these are r²SCAN+rVV10's, unless a key names another method. An atom's number is its place in the cell, and a bonded neighbour is any atom within about 1.3 times the sum of the covalent radii, which at a saddle can be a mere contact. Energies count from the surface before the step, with any arriving gas far away. An imaginary wavenumber is from DFT's curvature along a direction that the optimiser's model gave, so its size is a lower limit. Stiff vibrations are the harmonic ones above 1300 cm⁻¹, of the atoms around the reacting bonds alone. Where a molecule has no bound empty level, its LUMO is a state of its box. A d band's centre is taken from 10 eV below the Fermi level to 5 eV above. The dipole is the whole cell's, and is positive where its positive end is on top.", "in_order": [{"state": "the surface before the step", "is": "a minimum", "bonded_neighbours_Å": {"Cu60": "9 Cu at 2.50 to 2.52"}, "bader_charges_e": {"Cu60": -0.03}, "work_function_eV": 4.93, "d_band_centres_from_the_fermi_level_eV": {"Cu60": -2.64}, "dipole_e_Å": 0.0}, {"state": "the arriving gas", "is": "a molecule of H₂", "lengths_Å": {"H66–H65": 0.74}, "stiff_vibrations_per_cm": [4432], "bonded_neighbours_Å": {"H65": "H66 0.74", "H66": "H65 0.74"}, "bader_charges_e": {"H65": 0.0, "H66": 0.0}, "homo_lumo_gap_eV": {"r²SCAN+rVV10": 10.91}}, {"state": "the path's start", "is": "a minimum", "energy_eV": -0.04, "lengths_Å": {"H66–H65": 0.74, "H66–Cu60": 3.68, "H65–Cu60": 4.35}, "stiff_vibrations_per_cm": [4366], "bonded_neighbours_Å": {"Cu60": "9 Cu at 2.50 to 2.52", "H65": "H66 0.74", "H66": "H65 0.74"}, "bader_charges_e": {"Cu60": -0.02, "H65": 0.0, "H66": -0.02, "sum over the atoms from the gas": -0.01}, "work_function_eV": 4.88, "dipole_e_Å": 0.03}, {"state": "intermediate 1", "is": "a minimum", "energy_eV": 0.03, "lengths_Å": {"H66–H65": 0.77, "H66–Cu60": 3.31, "H65–Cu60": 3.25}}, {"state": "the saddle", "is": "a saddle", "energy_eV": 0.33, "lengths_Å": {"H66–H65": 0.91, "H66–Cu60": 1.94, "H65–Cu60": 1.93}, "imaginary_wavenumber_per_cm": 384, "stiff_vibrations_per_cm": [2124], "bonded_neighbours_Å": {"Cu60": "9 Cu at 2.50 to 2.56", "H65": "H66 0.91, Cu56 1.79", "H66": "H65 0.91, Cu56 1.78"}, "bader_charges_e": {"Cu60": 0.06, "H65": -0.06, "H66": -0.06, "sum over the atoms from the gas": -0.12}, "work_function_eV": 4.72, "dipole_e_Å": 0.1, "other_bonds_since_the_reactants": "Cu56–H65 and Cu56–H66 formed"}, {"state": "the path's end", "is": "a minimum", "energy_eV": -0.35, "lengths_Å": {"H66–H65": 2.0, "H66–Cu60": 1.81, "H65–Cu60": 1.8}, "stiff_vibrations_per_cm": [1303, 1433], "bonded_neighbours_Å": {"Cu60": "H65 1.80, H66 1.81, 9 Cu at 2.46 to 2.62", "H65": "Cu57 1.61, Cu60 1.80, Cu56 1.81", "H66": "Cu55 1.61, Cu56 1.80, Cu60 1.81"}, "bader_charges_e": {"Cu60": 0.17, "H65": -0.27, "H66": -0.27, "sum over the atoms from the gas": -0.54}, "work_function_eV": 4.9, "dipole_e_Å": 0.02, "other_bonds_since_the_reactants": "Cu55–H66, Cu56–H65, Cu56–H66 and Cu57–H65 formed"}]}, "structures": {"about": "Positions in Å of the reacting groups and the atoms that hold them, with the vacuum along +z. The slab is periodic in its plane, so two bonded atoms may be printed a cell apart. The minima and saddles are r²SCAN+rVV10's.", "the path's start": "Cu55 5.02 1.46 12.14; Cu56 3.77 3.64 12.14; Cu57 5.02 5.82 12.14; Cu60 6.28 3.64 12.14; H65 4.78 5.54 15.74; H66 4.82 5.42 15.01", "the saddle": "Cu55 5.02 1.42 12.13; Cu56 3.75 3.64 12.19; Cu57 5.02 5.86 12.13; Cu60 6.30 3.64 12.17; H65 4.93 4.09 13.46; H66 4.92 3.18 13.45", "the path's end": "Cu55 5.03 1.38 12.14; Cu56 3.80 3.64 12.28; Cu57 5.02 5.88 12.13; Cu60 6.25 3.64 12.28; H65 5.04 4.64 13.16; H66 5.02 2.63 13.15"}, "run_times": ["search for the step's paths with the learned potential PET-MAD and D3(BJ) (66 atoms): 1,080 s on 16 vCPUs (AMD EPYC).", "first guesses at the step's saddles with the learned potential PET-MAD and D3(BJ) (66 atoms): 170 s on 16 vCPUs (AMD EPYC).", "searches for saddles and their ends with a learned potential, and not DFT, 3 runs (66 atoms): 7 to 47 s each on one shared H100.", "turning groups about their bonds, with no energies: 1 s on 4 vCPUs (AMD EPYC).", "relaxations with a learned potential, and not DFT, 2 runs (66 atoms): 10 to 49 s each on one shared H100.", "checks of the proposed structures with the learned potential PET-MAD and D3(BJ), 2 runs (66 atoms): 12 to 51 s each on 8 vCPUs (AMD EPYC, Intel Xeon).", "r²SCAN+rVV10 relaxation in our DFT code, with the learned potential PET-MAD choosing the steps, 8 runs (64 to 66 atoms): 60 to 321 s each on 16 vCPUs (AMD EPYC, Intel Xeon).", "r²SCAN+rVV10 single point in our DFT code, with a search for lower electronic states, 12 runs (64 to 66 atoms): 388 to 695 s each on 16 vCPUs (AMD EPYC, Intel Xeon).", "r²SCAN+rVV10 relaxation of a molecule in our DFT code, with the learned potential PET-MAD choosing the steps (2 atoms): 11 s on 8 vCPUs (AMD EPYC).", "r²SCAN+rVV10 single point of a molecule in our DFT code, with a search for lower electronic states (2 atoms): 13 s on 8 vCPUs (AMD EPYC).", "r²SCAN+rVV10 search for saddles and their ends in our DFT code, with the learned potential PET-MAD choosing the steps (66 atoms): 4,192 s on 16 vCPUs (AMD EPYC).", "search for the lowest product with the learned potential PET-MAD and D3(BJ) (66 atoms): 181 s on 16 vCPUs (AMD EPYC).", "rev-vdW-DF2 single point in our DFT code, with a search for lower electronic states, 2 runs (64 to 66 atoms): 186 to 285 s each on 16 vCPUs (AMD EPYC).", "RPBE single point in our DFT code, with a search for lower electronic states, 2 runs (64 to 66 atoms): 213 to 246 s each on 16 vCPUs (AMD EPYC).", "rev-vdW-DF2 single point of a molecule in our DFT code, with a search for lower electronic states (2 atoms): 9 s on 8 vCPUs (AMD EPYC).", "RPBE single point of a molecule in our DFT code, with a search for lower electronic states (2 atoms): 5 s on 8 vCPUs (AMD EPYC).", "rev-vdW-DF2 single points on 3 structures in our DFT code, with a search for lower electronic states (66 atoms): 808 s on 16 vCPUs (AMD EPYC).", "RPBE single points on 3 structures in our DFT code, with a search for lower electronic states (66 atoms): 858 s on 16 vCPUs (AMD EPYC).", "r²SCAN+rVV10 force constants by finite differences in our DFT code, 4 runs (64 to 66 atoms): 154 to 509 s each on 16 vCPUs (AMD EPYC).", "r²SCAN+rVV10 force constants by finite differences in our DFT code (2 atoms): 19 s on 8 vCPUs (AMD EPYC)."]}